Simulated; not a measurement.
{"formula": "InNbO4", "space_group": "C2/m", "property": "point defect", "of": {"defect": "W on Nb's site"}, "method": {"name": "r²SCAN supercell at one k-point, searched from several starting structures in PBEsol, relaxed in VASP, given its energies by single points in our DFT code, corrected for its size, and set against HSE06's band edges", "program": "VASP 6.6.1 for the supercells' structures, with our DFT code for their energies, our DFT code for the band edges and the permittivity, and pydefect 0.10.1 for the correction", "known_error": "Twenty donors' levels were 0.15 eV from measured ones on average, but the seven deeper than 0.1 eV were 0.4 off and the worst 1.4; formation energies were 0.5 eV off for Schottky and Frenkel pairs, nearly all in halides, and a like calculation of neutral oxygen vacancies was 0.8 eV off. All those tests but the oxygen vacancies' had VASP's energies for the supercells, and not our DFT code's. The cells weren't relaxed again in our DFT code, which would usually change the energies only slightly. A capture's relaxation and emission peak are more sensitive to that."}, "notes": ["Charges from +1 to −1 were calculated, in a supercell of 72 atoms whose images lie 9.9 Å apart. There, at one mean-value k-point, away from Γ, VASP relaxed ten defect structures with PBEsol, and then, with r²SCAN, the best at each charge that the defect held. A relaxation stops, often at its first step in the second functional, once it is predicted to gain under 4 meV more in the first or 8 meV in the second, and that gain is counted. One that runs out of steps may have up to 50 meV left. The size correction (after Kumagai and Oba) uses a static permittivity of 11 to 32 by axis.", "Where W has a partly filled d or f shell, its levels are less sure, since r²SCAN misplaces such a shell.", "Each charge's spin was chosen at a k-point that splits degenerate levels, and in PBEsol unless another came close there, so a higher one may be the true one. Only the nearest neighbours are listed, so longer bonds may be left out. In such a compound of Nb, HSE06's gap may be too wide as well as too narrow, and the levels' depths err with it. The edges' error also passes into the formation energies of charged states, and of those with a shallow or localised carrier.", "Spin–orbit coupling is left out, though it is strong in the 5d shell of W, so any level or spin that involves that shell is less sure.", "The remaining notes are on the crystal's structure and ground state.", "In a wide-gap oxide of Ti, V, Nb, Ta, Mo or W, the gap in r²SCAN is typically 0 to 15% below the measured edge of absorption, by our tests."], "caution": "Some of these results are doubtful; see the notes after them.", "structure": {"cell": {"a": 13.252, "b": 3.89, "c": 6.967, "beta": 107.35}, "sites": [["In", "4i", 0.1942, 0, 0.2986], ["Nb", "4i", 0.0985, 0, 0.7177], ["O", "4i", 0.0502, 0, 0.3695], ["O", "4i", 0.1312, 0, 0.9877], ["O", "4i", 0.2468, 0, 0.6472], ["O", "4i", 0.3731, 0, 0.3051]], "relaxed_in": "r²SCAN", "starting_structure": "a calculated one from the Open Quantum Materials Database"}, "values": {"host_band_gap_eV": 5.05, "stable_charges": [1, 0], "further_charges_may_be_stable": true, "transition_levels": [{"charges": "+1/0", "above_valence_band_eV": 4.1, "below_conduction_band_eV": 0.95}], "formation_energy_with_fermi_level_at_valence_band_top_eV": {"+1": -3.28, "0": 0.82}, "formation_energy_with_fermi_level_in_mid_gap_eV": -0.75, "growth_for_these_energies": {"favours_the_defect": "most", "chemical_potentials_from_elements_at_0_K_eV": {"W": -0.22, "Nb": -2.5}, "in_equilibrium_with": ["solid In₂O₃ from the Materials Project", "solid InO from Alexandria", "solid W₁₈O₄₉ from the Materials Project"]}, "unpaired_electrons": {"+1": 0, "0": 1}, "capture_of_a_carrier": {"charge_before": 0, "captures": "hole", "zero_phonon_line_eV": 4.1, "relaxation_energy_eV": null, "mean_phonon_energy_meV": null, "huang_rhys_factor": null, "classical_barrier_to_nonradiative_capture_eV": null, "emission_peak_if_radiative_eV": null, "emission_width_at_300_K_eV": null}}, "ground_state": {"method": "r²SCAN", "program": "our DFT code", "energy_above_hull_meV_per_atom": 45, "magnetic_order": "none"}, "notes_on_the_results": {"notes": ["Aligned by the mean electrostatic potential, HSE06's valence-band top lies 0.71 eV below r²SCAN's, and its conduction-band bottom 0.40 eV above r²SCAN's, whose gap is 3.94 eV with the supercell's settings. Unless it is said below, a deep level stays put while those edges move, so its depth changes by that edge's shift.", "The formation energies and levels are from single points in our DFT code with r²SCAN, at the same k-point, on the structures that VASP relaxed: the perfect cell's and the defect's at charges of +1, 0 and −1. The elements' energies are our DFT code's too, as the chemical potentials are. The structures, the spins, the orbitals that decide which states count and the relaxation that follows a capture are VASP's. So are r²SCAN's own gap and band edges above, and the energy by which the perfect crystal traps a carrier, which therefore compares only roughly with the energies here.", "At a charge of +1, it has 5 O at 1.76 to 2.08 Å, where Nb had 5 O at 1.80 to 2.16 Å. At a charge of 0, with one unpaired electron and 66% of the atoms' spin on one W, it has 5 O at 1.77 to 2.05 Å, where Nb had 5 O at 1.80 to 2.16 Å. At a charge of −1, it has 5 O at 1.78 to 2.05 Å, where Nb had 5 O at 1.80 to 2.16 Å.", "At a charge of 0 the defect can capture a hole from the valence-band top, which frees 4.10 eV. The energy that the atoms then give to phonons is too sensitive to the small forces that were left on the initial structure, so it isn't given, and nor is what follows from it. Any error in HSE06's gap passes into these energies. Transitions within W's own d or f shells weren't calculated. The hole is taken from its band's edge, though by this method it first traps itself in this crystal, by 0.64 eV, which would lower the zero-phonon line by as much.", "At a charge of −1, but for the move of the conduction-band bottom to HSE06's, electrons are bound hardly more deeply than in the perfect crystal, if at all, and may lie on the host. So that charge isn't counted. Whether a charge more negative than 0 is stable isn't known, since that turns on an energy that this method can't give.", "These numbers aren't settled, and are only for information. With the Fermi level at the valence-band top, the formation energy came out at 5.69 eV at a charge of −1. Counted from the valence-band top, the runs put the level (0/−1) at 4.87 eV.", "O₂ is taken as no richer than at 1000 K and 1 bar, and all else is at 0 K. With the Fermi level less than 3.28 eV above the valence-band top its energy is below zero, so it would form until it had pushed the Fermi level back.", "The remaining notes are on the crystal's structure and ground state.", "The crystal lies 45 meV per atom above another structure of this formula, a measured one (COD 1524100) in space group P2/c."]}, "run_times": {"this_property": ["Our DFT code, r²SCAN single point (12 atoms, 72 k-points): 7 s on 4 vCPUs (Intel Xeon).", "Our DFT code, HSE06 single point with band energies (12 atoms, 36 k-points, bands at 5 k-points): 40 s on 16 vCPUs (Intel Xeon).", "Our DFT code, r²SCAN single point with band energies (12 atoms, 135 k-points, bands at 4 k-points): 13 s on 4 vCPUs (Intel Xeon).", "Our DFT code, r²SCAN DFPT Γ-point phonons, permittivity and Born charges with their ground state (12 atoms, 72 k-points, further k-points of its own for the field's response): 22 s on 16 vCPUs (AMD EPYC).", "pydefect, finite-size charge corrections, 12 runs: 2 to 4 s each on 4 vCPUs, summing to 29 s.", "Our DFT code, r²SCAN single point, 4 runs (72 atoms, 1 k-point): from 18 s to 77 s (spin-polarised) on 4 vCPUs (Intel Xeon), summing to 2.9 min.", "Its runs, timed or not, include those on the perfect crystal, and any on an element, but not those behind its hull of competing phases."]}}